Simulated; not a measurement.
{"film": "ZrSi2", "face": "ZrSi₂(021)", "precursor": "ZrF4", "co_reactants": ["SiH3N(CH3)2"], "about": "A calculated cycle of thermal atomic layer deposition (ALD), in growth on one face of the film itself, so it says nothing of nucleation on another material. Its values are calculated, and use a measurement only where they say so. The precursor and the process may never have been tried, and volatility wasn't calculated. * marks an adsorbed species, (g) a gas and (s) a solid. Formulas show which atoms are joined, and no multiple bonds.", "caveat": "In rev-vdW-DF2's tests of this slab with Cl, CO and an adatom, a finer k-mesh than the energies' moved an energy of adsorption by up to 0.02 eV (1.3%), a wider cell (where the site was the same) by 0.03 eV (2.3%), and more held layers by 0.10 eV (7.1%), where the percentages are of those energies' mean size. By rev-vdW-DF2's static energies this ending would take up more Si even at the film's Si-poor limit, so a lone fragment here binds to a face that would probably be partly covered.", "series": ["Thermal ALD on ZrSi₂(021) with SiH3N(CH3)2, in which the metal's precursor changes", "Thermal ALD on ZrSi₂(021) from ZrF4, in which the co-reactant changes", "Thermal ALD from ZrF4 and SiH3N(CH3)2, in which the film or its face changes"], "conditions": "ZrF4 at 10 Pa for 2 s, then SiH3N(CH3)2 at 100 Pa for 10 s, each followed by 5 s in vacuum. Single ZrF4 units are in equilibrium with larger molecules, which are taken to land as such units with no barrier.", "method": {"slab": "The slab was cut from the crystal at rev-vdW-DF2's lattice (a = 3.698, b = 14.789, c = 3.674 Å), and is 8.9 Å thick, with its lowest 56% of atoms held and Si outermost. In rev-vdW-DF2 it had the lowest surface energy, by only 2.8%, of 36 endings of 9 low-index faces that aren't polar, each in its smallest cell, at chemical potentials midway between those of the film's equilibria with its two neighbouring solids.", "dft": "Plane-wave PAW DFT in our DFT code. Each adsorbed fragment and each step was calculated alone on a slab about 11 to 14 Å wide. Learned potentials proposed poses and paths, and rev-vdW-DF2 gave the structures and the adsorbates' harmonic vibrations. r²SCAN+rVV10, optB88-vdW and RPBE are single points on those. optB88-vdW is close kin to rev-vdW-DF2, so their agreement shows little. RPBE has no dispersion, and can leave a molecule unbound on those structures, which acts as a false barrier to its landing, so its kinetics means little for bulky precursors.", "network": "The steps were listed by rule: the loss of each ligand, the scissions of small fragments, chosen transfers of H and of ligands, and the ways to volatile products. A step outside that list may be faster. A metal complex or silane that any of our cycles doses is taken only in the pose in which it lands, even where a step makes it on the face. Some have a form that is lower by 0.2 to about 2 eV, so such a step can be far too slow. A larger ligand breaks down only by the one or two routes that a rough search with the learned potential PET-MAD found easiest, and takes H in one order. That choice matters: for one Ru precursor, adding other cycles' carbon fragments cut the growth 7 to 600 times, and the precursor's own deposition thousands of times.", "rates": "Harmonic transition-state theory, on the adsorbates' own modes less a saddle's lowest, with those under 50 cm⁻¹ raised to that, and ideal gases with their full entropy. There's no tunnelling, and equivalent paths count once. Diffusion and a molecule's landing in its adsorbed state are assumed to have no barrier. An atom joins or leaves a solid, with no barrier, as a bare adatom. On a flat face a lone one usually lies well above the solid, so the last ligand may leave more easily at a real step or island. A metal atom can also do so with one of the face's O, as at a kink, and in a further run with one halogen. Either can give etching, which may or may not be real. Where DFT's layers of a compound film's own elements, or of Al or Zn, gather into islands, atoms also pass straight between those and the solids, which can speed etching as well as growth, though a step's values are a lone adatom's. Other atoms first have to leave theirs.", "simulation": "Our own mean-field rate equations, with 15 sites a nm² and nothing fitted to measurements, ran from the clean face for up to 100 cycles. Residues can go on building up for thousands, so even a growth that isn't marked as still changing may later fall, or stop. By-products never return, one with a metal, Si or B but no C or H leaves no faster than its vapour pressure in that functional allows (where it isn't also a reactant, and the calculated solids and 100 Pa of O2 can make it up; RPBE's is often many powers of ten above the others', and can give false etching), and the face keeps its structure. In a cycle, residues stay on top and block the face, and a solid that their chemical potentials favour is only noted. The precursor was also run by itself, on the steps that all its cycles on this face share, and once more with its metal's carbides, nitrides, oxides and phosphides free to grow and one atomic layer of the film within reach. Any carbon of its own can also become graphite, with no barrier, in a third such run, and in no other. In those three its own O, and its N except on a nitride, are crowded as its other fragments are. No other solid has a surface of its own, so the model can miss the growth of an oxide that ends a real window. The cycles ended sooner only where they repeated exactly, or were very slow to integrate. Any others are marked as still changing if their deposit varied by over 5% plus 0.005 atoms a nm² in the last 30, unless they swing. A swing's mean can depend on the time steps. The metal and each calculated compound of the film's two elements can grow, with no barrier to nucleation or to mixing, though a bare metal atom reaches a compound only through its pure solid, and one atomic layer of the earlier film can react in each cycle, or in the whole of a reactant's run by itself. Many windows rest on that depth. Si or B that nothing takes up stays adsorbed, so its dose limits itself by assumption. Bare foreign adatoms that are under 1e-20 a site name no solid, unless the face also holds islands of them, or bare carbon chains.", "crowding": "A fragment's binding weakens as in DFT's layers of it, or of one with the same two or more atoms other than H, and steeply beyond the densest, which a small cell can make too sharp for a large ligand. Any other, and NH3, is raised by the layer's spreading pressure times its van der Waals footprint, and if it's volatile by at most its binding. Any attraction in DFT's layers is left out, unless single atoms gather into islands. A gas with a calculated vapour pressure counts as volatile above 1e-4 Pa, a sharp switch that can itself start or stop the growth. Only this cycle's own layers lend their curves, so another cycle on this face may crowd the same fragment differently. A molecule that may lie on top of the layer takes almost no room, so one that evaporates slowly can pile up past a layer. A metal complex's saddle is raised as its reactants are, and any other by the mean of its two sides. There are no hydrogen bonds between unlike species, so NH3 and H2O are hindered too much. In 5678 of our rev-vdW-DF2 calculations of a fragment or a saddle in a layer of another, made after this rule was chosen, the mean rise was 0.52 eV, and 0.80 eV by this rule, whose mean error was 0.50 eV (77% of the rises' mean size). 40% of those layers were of O, CO, Cl or F, and 75% on pure metals. A full layer can jam, since a step's products need their whole size in it, which can give a false lack of growth. Growth can be very sensitive to those sizes: making one residue 7% smaller cut one cycle's a hundredfold, and giving fragments that differ only in H their own sizes, in place of one, moved some onsets by over 200 K, in several functionals alike. The model also assumes that H crowds only H, that bare metal atoms crowd only each other, that a co-reactant's own O, N, halogen, Si, B, Al or Zn species crowd only each other (but for O beside a halide or oxide precursor), and that all the rest crowd each other. In DFT's layers those groups do crowd each other. The assumption stands in for a real layer's defects and for reactions on top of it, so the groups' amounts can add up to more than a real face holds. One further run has a single group. Where a layer was calculated in two cells, and its lone fragment binds more strongly in the wider one than in the narrower, that gain is left out, as is any smaller repulsion."}, "checks_against_measurements": ["This model missed our pass mark against published processes (70% of each outcome right, and temperatures within 50 K, better than guessing their median and 75% in order). So did an earlier version, whose cases guided its changes. It ran at its own doses, on flat faces, and is fitted to no case, but wasn't built blind to any. Growth counted, self-limited or not, at any temperature that the paper tried, unless one foreign solid stayed favoured. The figures are rev-vdW-DF2's. Its new cases are too few for a pass. Of 6 processes that grew the metal, it grew it in 3, but all of those are just old cases with one more dose. In 6 that grew an oxide or a nitride, it grew no metal, but nothing else either. For 7 precursors, its temperatures of decomposition were a mean 219 K from the published ones (42% of the absolute temperature; +162 K with its sign), or 120 K (23%; +40 K) if their carbon can become graphite, against 85 K for guessing their median. Many of the published ones are only upper bounds, and one is disputed. On the old cases, which are no test of the changes, it grew the metal in 19 of the 24 that did (RPBE in 4, and rev-vdW-DF2 in 2 if every adsorbate crowds every other), and wrongly in 3 of the 11 that didn't. It was off by 78 K (16%; +58 K) in 18 lowest reported temperatures of growth, against 47 K for guessing, and by 267 K (50%; +255 K) in 8 of decomposition, or 126 K (24%; +37 K) with graphite, against 86 K. Temperatures outside 50 to 650 °C count as those ends, and without graphite 9 of the 15 precursors didn't decompose below 650 °C. Most of the processes that grew the metal burn the ligands of Ru, Rh or Ir, and none confirms the model's growth from a chloride, or of a silicide or an aluminide.", "The model also missed our pass mark on published processes for Co, Cu, Ni, Pt, W and four nitrides, with no silicide or aluminide among them. They were listed beforehand, but the model was then changed after runs on closely related cycles, and a few weren't calculated. In rev-vdW-DF2 it grew the metal in 13 of 15 that did (7 if every adsorbate crowds every other, and 4 in RPBE), though two of those were only a Cu precursor's own decomposition. The count stayed at 13 until more of nitrogen's steps were added, which made it 14, but that came after these results had been seen, so the gain is no test. It grew the metal in just 2 of 12 more that had been set aside as poorer tests. It grew a conducting nitride in 2 of 10 that did, and only from 450 °C. Of 28 that gave an oxide, another nitride or nothing, it wrongly grew the conductor in 11 (4 with that crowding), and nothing in 14. With O₂ or O₃ as the only co-reactant, all 12 processes of Co, Cu, Ni and W really gave oxides, but it gave the metal in 7. It was off by a mean 122 K (23% of the absolute temperature; +89 K with its sign) in 11 lowest reported temperatures of growth, most of all on the nitrides, against 79 K for guessing their median. In 11 temperatures of decomposition, many only bounds and none on Cu or Ni, it was off by 264 K (51%; +264 K), or 135 K (26%; +84 K) with graphite, against 66 K. Those figures count as 650 °C the 2 that didn't grow below that, and the 7 that didn't decompose (1 with graphite).", "Against the tabulated enthalpies of 26 whole reactions of 12 precursors (halides, carbonyls and RuO₄), for each molecule of precursor, the mean absolute error was 1.57 eV (47% of the mean size) in rev-vdW-DF2, 1.59 (47%) in r²SCAN+rVV10, 1.94 (57%) in optB88-vdW and 1.76 (52%) in RPBE. Every one was too far uphill in every method, so the methods' spread doesn't show this error. VASP repeated three of them in all but RPBE, and was a further 0.05 to 0.36 eV uphill (2% to 13% of the error). In rev-vdW-DF2, 93 differences between them of over 0.3 eV (5.1 on average) were 15% off, and 95% had the right sign. So rev-vdW-DF2 missed our pass mark (0.5 eV and 15%). For 3 that burn two precursors' ligands, the mean absolute error was 5.53 eV (8.9% of the mean size) in rev-vdW-DF2, 4.46 (7.1%) in r²SCAN+rVV10, 5.67 (9.1%) in optB88-vdW and 4.88 (7.8%) in RPBE. So rev-vdW-DF2 missed our pass mark (the same).", "Against 15 barriers of small molecules on Ru, Rh, Ir and NiAl, derived from measurements (three are those of functionals that match molecular beams, one of them RPBE), the mean absolute error was 0.41 eV (46% of the mean size) in rev-vdW-DF2, 0.50 (55%) in r²SCAN+rVV10, 0.35 (39%) in optB88-vdW and 0.16 (18%) in RPBE. On average rev-vdW-DF2 put the 7 from the gas 0.56 eV (77%) too low, the 5 splittings on the surface 0.29 eV (31%) too low and the 3 recombinations 0.28 eV (22%) too high. In rev-vdW-DF2, 29 differences between them of over 0.2 eV (0.87 on average) were 58% off, and 86% had the right sign. So rev-vdW-DF2 missed our pass mark (0.2 eV and 25%, with differences under 50% off and 85% right in sign). RPBE met it. Trends between faces are barely tested. No measured case had a halogen, a precursor or a large ligand, or was on Mo or a silicide.", "Against 9 binding energies of H, O and small molecules on Ru, Rh and Ir, derived from measurements, the mean absolute error was 0.33 eV (29% of the mean size) in rev-vdW-DF2, 0.49 (43%) in r²SCAN+rVV10, 0.33 (29%) in optB88-vdW and 0.29 (25%) in RPBE. In rev-vdW-DF2, all of them were too strong. RPBE's error is mostly that of NH₃ and two alkanes, which it binds too weakly or not at all. In rev-vdW-DF2, 7 differences between them of over 0.2 eV (0.61 on average) were 25% off, and 100% had the right sign. So rev-vdW-DF2 missed our pass mark (0.2 eV and 25%, with differences under 50% off and 85% right in sign). Trends between faces are barely tested. No measured case had a halogen, a precursor or a large ligand, or was on Mo or a compound."], "this_network": {"fragments": 69, "steps": {"with a saddle": 108, "with an estimated top": 3, "dropped, since a fragment of theirs falls apart by itself": 1}, "layers": 17}, "how_steps_are_given": "Each functional's list is the reaction energy and the barrier (electronic, in eV), and log10 of the rate constant per second at 200, 300 and 400 °C. All are for the bare face, and count from reactants that lie apart, so crowding changes them. A rate is the constant times each reactant's coverage, and a landing's is for one site at its dose's pressure. The bonds and the prefactor are rev-vdW-DF2's, and the prefactor goes with the electronic barrier at 300 °C. The lists of fastest steps rank only scissions, chosen transfers and desorption, and not additions or most other reverse steps, which may be faster.", "cycle": {"simulation": "rev-vdW-DF2's at 500 °C", "outcome": "self-limited growth, with solid C favoured", "its last cycle's balance for each Zr atom, to two figures, without traces but with side reactions, which an endless supply of gas can make huge": "1.1 ZrF4(g) + 3.9 SiH3N(CH3)2(g) → ZrSi2(s) + 0.077 ZrF3(g) + 3.7 CH3NCH2(g) + 2 SiF2(g) + 0.2 C2H2(g) + 0.16 HCN(g) + 8.3 H2(g)", "route": "One closed route along that cycle's net flows, for one unit of ZrSi2. Others run beside it, so its net reaction needn't be the balance.", "net": {"reaction": "ZrF4(g) + 4 SiH3N(CH3)2(g) → ZrSi2(s) + 4 CH3NCH2(g) + 2 SiF2(g) + 8 H2(g)", "electronic energy, and free energy at 200, 300 and 400 °C with each gas at 1 bar, in eV": {"rev-vdW-DF2": [7.7, 1.32, 0.2, -0.93], "r²SCAN+rVV10": [9.01, 2.64, 1.52, 0.39], "optB88-vdW": [8.07, 1.7, 0.58, -0.55], "RPBE": [7.55, 1.18, 0.06, -1.07]}, "agreement": "The functionals agree on the sign at 300 °C, where they differ by up to 1.46 eV, or 247% of its mean size."}, "doses": [{"dose": "ZrF4", "sum": "ZrF4(g) + 4 Si* → ZrSi2(s) + 2 SiF2(g)", "steps": [{"step": "ZrF4(g) → ZrF4*", "rev-vdW-DF2": [-1.19, 0.0, 3.8, 3.8, 3.7], "r²SCAN+rVV10": [-1.5, 0.0, 3.5, 3.7, 3.7], "optB88-vdW": [-1.26, 0.0, 3.8, 3.8, 3.7], "RPBE": [0.11, 0.11, -2.5, -2.0, -1.7]}, {"step": "ZrF4* → ZrF3* + F*", "note": "Its top isn't a converged saddle, but is held where a learned potential's was.", "rev-vdW-DF2": [-0.19, 0.49, 8.8, 9.7, 10.3], "r²SCAN+rVV10": [-0.24, 0.51, 8.5, 9.5, 10.2], "optB88-vdW": [-0.13, 0.49, 8.7, 9.7, 10.3], "RPBE": [-0.32, 0.0, 13.0, 13.1, 13.1], "log10_prefactor": 14.0}, {"step": "ZrF3* → ZrF2* + F*", "rev-vdW-DF2": [0.29, 0.96, 2.8, 4.6, 5.8], "r²SCAN+rVV10": [0.25, 1.03, 2.0, 3.9, 5.2], "optB88-vdW": [0.35, 0.97, 2.7, 4.5, 5.7], "RPBE": [0.26, 0.88, 3.6, 5.3, 6.4], "bonds_at_the_saddle": "Zr–F 2.28 Å", "log10_prefactor": 13.0}, {"step": "ZrF2* → ZrF* + F*", "rev-vdW-DF2": [0.24, 0.83, 4.0, 5.5, 6.6], "r²SCAN+rVV10": [0.23, 0.89, 3.3, 5.0, 6.1], "optB88-vdW": [0.26, 0.82, 4.1, 5.6, 6.6], "RPBE": [0.22, 0.68, 5.6, 6.8, 7.7], "bonds_at_the_saddle": "Zr–F 2.66 Å", "log10_prefactor": 12.8}, {"step": "ZrF* → Zr* + F*", "rev-vdW-DF2": [0.88, 1.68, -5.7, -2.5, -0.4], "r²SCAN+rVV10": [0.84, 1.74, -6.3, -3.1, -0.8], "optB88-vdW": [0.91, 1.68, -5.7, -2.6, -0.4], "RPBE": [1.07, 1.78, -6.7, -3.4, -1.1], "bonds_at_the_saddle": "Zr–F 2.95 Å", "log10_prefactor": 12.3}, {"step": "Si* + F* → SiF*", "times": "2", "rev-vdW-DF2": [-0.03, 1.05, 1.7, 3.6, 5.0], "r²SCAN+rVV10": [0.0, 1.29, -0.9, 1.5, 3.2], "optB88-vdW": [0.04, 1.11, 1.0, 3.0, 4.5], "RPBE": [-0.17, 1.09, 1.2, 3.2, 4.7], "bonds_at_the_saddle": "F–Si 2.22 Å", "log10_prefactor": 12.8}, {"step": "SiF* + F* → SiF2*", "times": "2", "rev-vdW-DF2": [0.26, 0.86, 3.6, 5.2, 6.4], "r²SCAN+rVV10": [0.24, 1.02, 1.9, 3.8, 5.1], "optB88-vdW": [0.18, 0.82, 4.0, 5.6, 6.6], "RPBE": [0.15, 0.88, 3.4, 5.0, 6.2], "bonds_at_the_saddle": "Si–F 2.25 Å", "log10_prefactor": 12.8}, {"step": "SiF2* → SiF2(g)", "times": "2", "rev-vdW-DF2": [2.09, 2.09, -4.5, -0.8, 1.7], "r²SCAN+rVV10": [2.57, 2.57, -9.6, -5.0, -1.8], "optB88-vdW": [2.03, 2.03, -3.9, -0.3, 2.2], "RPBE": [1.71, 1.71, -0.5, 2.5, 4.5], "log10_prefactor": 17.5}, {"step": "Zr* → Zr(s)", "reaction_energy_eV": {"rev-vdW-DF2": 0.42, "r²SCAN+rVV10": 0.54, "optB88-vdW": 0.37, "RPBE": 0.44}}, {"step": "1/2 Zr(s) + Si* → 1/2 ZrSi2(s)", "times": "2", "reaction_energy_eV": {"rev-vdW-DF2": -0.78, "r²SCAN+rVV10": -0.8, "optB88-vdW": -0.73, "RPBE": -0.72}}]}, {"dose": "SiH3N(CH3)2", "sum": "4 SiH3N(CH3)2(g) → 4 CH3NCH2(g) + 8 H2(g) + 4 Si*", "steps": [{"step": "SiH3N(CH3)2(g) → SiH3N(CH3)2*", "times": "4", "rev-vdW-DF2": [-1.38, 0.0, 5.0, 4.9, 4.9], "r²SCAN+rVV10": [-1.54, 0.0, 5.0, 4.9, 4.9], "optB88-vdW": [-1.26, 0.0, 5.0, 4.9, 4.9], "RPBE": [-0.08, 0.0, -1.1, -1.1, -1.0]}, {"step": "SiH3N(CH3)2* → SiH2N(CH3)2* + H*", "times": "4", "rev-vdW-DF2": [-0.53, 0.21, 11.4, 11.7, 12.0], "r²SCAN+rVV10": [-0.58, 0.32, 10.2, 10.8, 11.1], "optB88-vdW": [-0.63, 0.25, 11.0, 11.4, 11.6], "RPBE": [-0.9, 0.23, 11.2, 11.5, 11.8], "bonds_at_the_saddle": "Si–H 1.73 Å", "log10_prefactor": 13.6}, {"step": "SiH2N(CH3)2* → SiHN(CH3)2* + H*", "times": "4", "rev-vdW-DF2": [-0.31, 0.45, 8.9, 9.6, 10.1], "r²SCAN+rVV10": [-0.4, 0.47, 8.7, 9.5, 10.0], "optB88-vdW": [-0.2, 0.57, 7.7, 8.6, 9.3], "RPBE": [-0.35, 0.44, 9.0, 9.7, 10.2], "bonds_at_the_saddle": "Si–H 2.17 Å", "log10_prefactor": 13.6}, {"step": "SiHN(CH3)2* → SiN(CH3)2* + H*", "times": "4", "rev-vdW-DF2": [-0.66, 0.26, 11.3, 11.7, 12.0], "r²SCAN+rVV10": [-0.71, 0.27, 11.2, 11.6, 11.9], "optB88-vdW": [-0.59, 0.3, 10.9, 11.3, 11.7], "RPBE": [-0.68, 0.24, 11.5, 11.9, 12.2], "bonds_at_the_saddle": "Si–H 2.05 Å", "log10_prefactor": 14.0}, {"step": "SiN(CH3)2* → N(CH3)2* + Si*", "times": "4", "rev-vdW-DF2": [-0.39, 0.91, 1.9, 3.6, 4.7], "r²SCAN+rVV10": [-0.39, 1.03, 0.7, 2.5, 3.9], "optB88-vdW": [-0.42, 0.93, 1.7, 3.4, 4.6], "RPBE": [0.05, 1.19, -1.0, 1.2, 2.7], "bonds_at_the_saddle": "N–Si 2.31 Å", "log10_prefactor": 11.6}, {"step": "N(CH3)2* → CH3NCH2* + H*", "times": "4", "rev-vdW-DF2": [0.3, 1.29, 1.1, 3.2, 4.7], "r²SCAN+rVV10": [0.22, 1.4, 0.0, 2.3, 3.9], "optB88-vdW": [0.32, 1.35, 0.4, 2.6, 4.2], "RPBE": [0.37, 1.42, -0.3, 2.0, 3.7], "bonds_at_the_saddle": "C–H 1.78 Å", "log10_prefactor": 14.5}, {"step": "CH3NCH2* → CH3NCH2(g)", "times": "4", "rev-vdW-DF2": [1.79, 1.79, 0.0, 3.1, 5.3], "r²SCAN+rVV10": [1.98, 1.98, -2.1, 1.5, 3.9], "optB88-vdW": [1.78, 1.78, 0.1, 3.3, 5.4], "RPBE": [0.82, 0.82, 10.3, 11.7, 12.6], "log10_prefactor": 18.9}, {"step": "2 H* → H2*", "times": "8", "rev-vdW-DF2": [0.97, 1.3, 0.1, 2.5, 4.1], "r²SCAN+rVV10": [1.15, 1.46, -1.6, 1.0, 2.9], "optB88-vdW": [0.96, 1.33, -0.2, 2.1, 3.8], "RPBE": [0.93, 1.29, 0.2, 2.5, 4.1], "bonds_at_the_saddle": "H–H 1.20 Å", "log10_prefactor": 13.8}, {"step": "H2* → H2(g)", "times": "8", "rev-vdW-DF2": [0.14, 0.14, 13.0, 13.1, 13.1], "r²SCAN+rVV10": [0.17, 0.17, 13.0, 13.1, 13.1], "optB88-vdW": [0.11, 0.11, 13.0, 13.1, 13.1], "RPBE": [-0.06, 0.0, 13.0, 13.1, 13.1], "log10_prefactor": 14.3}]}]}, "competing_reactions": {"fastest_steps_of_each_reactant_and_ligand": {"ZrF4*": [{"step": "ZrF4* → ZrF3* + F*", "values": "as above"}, {"step": "ZrF4* + Si* → ZrF3* + SiF*", "note": "Its top is the highest of several saddles.", "rev-vdW-DF2": [-0.22, 0.71, 6.6, 7.9, 8.9], "r²SCAN+rVV10": [-0.24, 0.77, 5.9, 7.4, 8.4], "optB88-vdW": [-0.09, 0.69, 6.9, 8.1, 9.0], "RPBE": [-0.49, 0.35, 10.5, 11.1, 11.6], "bonds_at_the_saddle": "Zr–F 2.08 Å, F–Si 1.99 Å", "log10_prefactor": 14.2}, {"step": "ZrF4* → ZrF4(g)", "rev-vdW-DF2": [1.19, 1.19, 5.4, 7.4, 8.8], "r²SCAN+rVV10": [1.5, 1.5, 2.1, 4.7, 6.5], "optB88-vdW": [1.26, 1.26, 4.7, 6.9, 8.4], "RPBE": [-0.11, 0.0, 13.0, 13.1, 13.1], "log10_prefactor": 17.9}], "SiH3N(CH3)2*": [{"step": "SiH3N(CH3)2* → SiH2N(CH3)2* + H*", "values": "as above"}, {"step": "SiH3N(CH3)2* → N(CH3)2* + SiH3*", "note": "Its top isn't a converged saddle, but is held where a learned potential's was.", "rev-vdW-DF2": [-0.92, 0.45, 8.5, 9.4, 10.0], "r²SCAN+rVV10": [-0.93, 0.55, 7.4, 8.5, 9.2], "optB88-vdW": [-0.99, 0.38, 9.2, 9.9, 10.5], "RPBE": [-1.0, 0.41, 9.0, 9.8, 10.3], "log10_prefactor": 13.3}, {"step": "SiH3N(CH3)2* → SiH3N(CH3)2(g)", "rev-vdW-DF2": [1.38, 1.38, 5.2, 7.6, 9.3], "r²SCAN+rVV10": [1.54, 1.54, 3.4, 6.2, 8.1], "optB88-vdW": [1.26, 1.26, 6.4, 8.7, 10.2], "RPBE": [0.08, 0.08, 13.0, 13.1, 13.1], "log10_prefactor": 19.7}]}, "the_precursor_alone": {"about": "One dose and purge of the precursor on the clean face at 400 °C, in rev-vdW-DF2's simulation.", "gases_given_off_less_taken_up_per_nm2": {"SiF2(g)": 0.015, "ZrF4(g)": -0.012}, "left_on_each_nm2": {"Si*": 4.9}, "one_of_its_routes": "2 ZrSi2(s) + ZrF4(g) → 3 ZrSi(s) + SiF2(g) + 2 F*", "steps": [{"step": "ZrF4(g) → ZrF4*", "values": "as above"}, {"step": "ZrF4* + Si* → ZrF3* + SiF*", "values": "as above"}, {"step": "ZrF3* → ZrF2* + F*", "values": "as above"}, {"step": "ZrF2* → ZrF* + F*", "values": "as above"}, {"step": "ZrF* → Zr* + F*", "values": "as above"}, {"step": "SiF* + F* → SiF2*", "values": "as above"}, {"step": "SiF2* → SiF2(g)", "values": "as above"}, {"step": "Zr* → Zr(s)", "values": "as above"}, {"step": "ZrSi2(s) → ZrSi(s) + Si*", "times": "3", "reaction_energy_eV": {"rev-vdW-DF2": -0.1, "r²SCAN+rVV10": -0.19, "optB88-vdW": -0.13, "RPBE": -0.17}}, {"step": "1/2 Zr(s) + Si* → 1/2 ZrSi2(s)", "times": "2", "values": "as above"}]}, "by_thermodynamics": {"about": "Each reactant's most favourable overall reaction by itself or with the film, whatever its rate, among the calculated solids and this network's gases, by rev-vdW-DF2's free energy at 300 °C.", "ZrF4": {"reaction": "ZrF4(g) → ZrF4(s)", "electronic energy, and free energy at 200, 300 and 400 °C with each gas at 1 bar, in eV": {"rev-vdW-DF2": [-1.95, -0.85, -0.63, -0.42], "r²SCAN+rVV10": [-2.63, -1.52, -1.31, -1.09], "optB88-vdW": [-2.24, -1.14, -0.93, -0.71], "RPBE": [-0.47, 0.64, 0.85, 1.06]}, "agreement": "The functionals disagree on the sign at 300 °C, where they differ by up to 2.16 eV, or 232% of its mean size."}, "SiH3N(CH3)2": {"reaction": "7/11 ZrSi2(s) + SiH3N(CH3)2(g) → 1/11 Si3N4(s) + 2 SiC(s) + 7/11 ZrN(s) + 9/2 H2(g)", "electronic energy, and free energy at 200, 300 and 400 °C with each gas at 1 bar, in eV": {"rev-vdW-DF2": [-2.01, -4.29, -4.62, -4.96], "r²SCAN+rVV10": [-2.11, -4.39, -4.72, -5.06], "optB88-vdW": [-2.2, -4.49, -4.81, -5.15], "RPBE": [-0.78, -3.07, -3.39, -3.73]}, "agreement": "The functionals agree on the sign at 300 °C, where they differ by up to 1.42 eV, or 32% of its mean size."}}, "decomposition_in_the_gas": {"method": "Single points in Gaussian bases in our DFT code, on PBE0-D3(BJ) structures, for the single steps that a search with the learned potential OrbMol-v2 found likeliest. Saddles have transition-state theory's rates, and bonds that break without one a ceiling, from rejoining at every collision. The rates are for 10 Pa of the vapour in 100 Pa of N2, and are forward ones alone, so less is lost where the products rejoin. Surfaces, chains and routes of several steps aren't counted, and can be far faster. Against 5 measured rates of silanes' and aluminium alkyls' eliminations at high pressure, the rates were off by a mean factor of 18.1 in ωB97M-V, 19.8 in PBE0-D3(BJ) and 86.0 in r²SCAN-D4. As free-energy barriers, in ωB97M-V, 8 differences between them of over 0.2 eV (0.68 on average) were 29% off, and 100% had the right sign. So ωB97M-V missed our pass mark (tenfold, with differences under 50% off and 85% right in sign). No transition metal's rate was checked, nor the slowing at low pressure. These rates aren't in the simulation.", "ZrF4": {"fastest_at_400_°C": "ZrF4 → ZrF3 + F", "log10 of a ceiling on the calculated channels' forward rate per second at 200, 300 and 400 °C": {"ωB97M-V": [-54.4, -41.9, -33.3], "PBE0-D3(BJ)": [-52.9, -40.7, -32.3], "r²SCAN-D4": [-54.2, -41.8, -33.2], "ωB97M(2)": [-54.0, -41.6, -33.0], "CCSD(T)": [-54.4, -41.8, -33.2]}, "notes_on_the_results": {"doubts": ["The splitting of Zr2F8 isn't counted as decomposition. In ωB97M-V, 6.75% of the formula units in 10 Pa are single ZrF4 at 100 °C, and 100% at 400 °C. The total lacks their reactions with each other, and the oligomers' own channels."]}}, "SiH3N(CH3)2": {"fastest_at_400_°C": "SiH3N(CH3)2 → SiHN(CH3)2 + H2", "log10 of the calculated channels' forward rate per second at 200, 300 and 400 °C": {"ωB97M-V": [-14.8, -9.8, -6.3], "PBE0-D3(BJ)": [-13.4, -8.7, -5.3], "r²SCAN-D4": [-12.9, -8.3, -4.9], "ωB97M(2)": [-15.8, -10.6, -7.0], "CCSD(T)": [-15.0, -10.0, -6.5]}}}}, "simulated_growth": {"about": "Simulated every 25 °C. Growth is the metal's atoms a nm² in the last cycle, and counts from 0.15. It's unlimited, as in chemical vapour deposition, if it's over 30 or if a dose of the precursor by itself still deposits over a quarter as much after 200 to 1,900 s of it, on the shared steps, which lack any traps or routes that this cycle's add. That deposit may then still be changing, by tenfold or more. What one reactant deposits otherwise is named at about that share, and etching is a net loss of the metal. Such rates assume an endless supply of gas. Self-limited growth needn't be saturated, since the cycle may clear the residues that stop a reactant by itself. A window is where growth is self-limited, the metal's share of the deposit is within 9 at.% of the film's, the precursor doesn't go on depositing with its residues, and no foreign solid is named. One is named only if it's favoured at the end of every dose (in unlimited growth, of the precursor's), among the elements and the incomplete set of compounds, nearly all binary, that were calculated. The face also has to hold over one atom a nm² of each of its foreign elements, even if only in whole ligands, so a solid may be favoured within a window too. Of several, the one that gains most for each of its atoms is named, though another may be more stable. Wherever growth passed those tests as self-limited, up to five cycles were also run with the precursor's dose 100 times as long, and likewise with that of any co-reactant with Al or Zn. The precursor's part of a deposit is its metal, and that co-reactant's is all the rest. Unless that part was then under 4.5 atoms a nm², or under 7.5 times the usual growth, whole runs followed with the dose 10 and 100 times as long, and one that swings gives its mean. A rise from one length to the next is steep if each usual dose's length adds over 0.15 atoms a nm², and over a quarter of the usual growth. Growth doesn't count as self-limited where that part passes 45 atoms a nm² (80 for the precursor on a metal, with a co-reactant of Si or B, or with one of Al or Zn where the precursor alone deposits under 0.15) with or after a steep rise, even if it then levels off. Where the hundredfold dose gave under 45, but over 13.5 and over 22.5 times the usual growth, a dose 1,000 times as long was run too, which counts only if its own rise is steep. All those runs start from the clean face, which a longer dose can poison sooner, so a rise can be missed. The amounts are given up to 400 °C, and not for the further runs. All four functionals put every checked deposition from a halide, a carbonyl or RuO4 too far uphill, by about half of its enthalpy's mean size, so a lack of growth, or etching, may be false even where they agree.", "doubt": "In rev-vdW-DF2 ZrF4's dose is over 10,000 times its vapour pressure at 50 to 225 °C, so it would probably just condense there. The model doesn't let it, so any growth there may be false. Near or below the simulated amounts of N*, DFT's layers rebuild the face or react, so their saturation is unsure, and a real face may go on reacting.", "rev-vdW-DF2": {"outcomes": {"50 to 300 °C": "no growth of ZrSi2, with solid Si3N4 favoured", "325 to 475 °C": "no growth of ZrSi2, with solid C favoured", "500 to 575 °C": "self-limited growth, with solid C favoured", "600 to 650 °C": "self-limited growth, with solid C favoured; a dose converts or removes nearly all of the main solid within reach, so the amounts may depend on that assumed depth"}, "°C": [100, 150, 200, 250, 300, 350, 400], "Zr in a cycle": [0, 0, 0, 0, 0, 0, 0], "Si in a cycle": [0, 0, 0, 0, 0, 0, 0], "Zr from the precursor alone": [0, 0, 0, 0, 0, 0.0075, 0.005], "still_changing_in_the_last_cycle": "525 °C", "at_400_°C_where_the_cycles_give_no_growth": {"left_on_each_nm2": {"Si*": 8.9, "N*": 8.5, "C2*": 6.5, "C*": 0.058}, "most_limiting_step": "SiF* + F* → SiF2*, in the dose and purge of ZrF4. Its barrier on the bare face is 0.86 eV. Made ten times faster both ways, it raises the growth a few cycles later from 0.0016 to 0.0066, the most of 23 tried that pile up no residue. Over the last 20 of 200 more cycles the mean growth is 0.0066 with that haste, and 0.0016 without."}}, "r²SCAN+rVV10": {"outcomes": {"50 to 275 °C": "no growth of ZrSi2, with solid Si3N4 favoured", "300 to 350 °C": "no growth of ZrSi2, with solid SiC favoured", "375 to 525 °C": "no growth of ZrSi2, with solid C favoured", "550 to 625 °C": "self-limited growth, with solid C favoured", "650 °C": "self-limited growth, with solid C favoured; a dose converts or removes nearly all of the main solid within reach, so the amounts may depend on that assumed depth"}, "°C": [100, 150, 200, 250, 300, 350, 400], "Zr in a cycle": [0, 0, 0, 0, 0, 0.0062, 0], "Si in a cycle": [0, 0, 0, 0, 0.0089, 0.012, 0], "Zr from the precursor alone": [0, 0, 0, 0, 0.0054, 0, 0], "still_changing_in_the_last_cycle": "375 and 575 to 625 °C", "at_400_°C_where_the_cycles_give_no_growth": {"left_on_each_nm2": {"N*": 9.5, "Si*": 8.0, "C2*": 6.4, "C*": 0.31}, "most_limiting_step": "SiF* + F* → SiF2*, in the dose and purge of ZrF4. Its barrier on the bare face is 1.02 eV. Made ten times faster both ways, it raises the growth a few cycles later from 0.0015 to 0.0036, the most of 20 tried that pile up no residue. Over the last 20 of 200 more cycles the mean growth is 0.0028 with that haste, and 0.001 without."}}, "optB88-vdW": {"outcomes": {"50 to 300 °C": "no growth of ZrSi2, with solid Si3N4 favoured", "325 to 350 °C": "no growth of ZrSi2, with solid SiC favoured", "375 to 450 °C": "no growth of ZrSi2, with solid C favoured", "475 to 575 °C": "self-limited growth, with solid C favoured", "600 to 650 °C": "self-limited growth, with solid C favoured; a dose converts or removes nearly all of the main solid within reach, so the amounts may depend on that assumed depth"}, "°C": [100, 150, 200, 250, 300, 350, 400], "Zr in a cycle": [0, 0, 0, 0, 0, 0, 0], "Si in a cycle": [0, 0, 0, 0, 0, 0, 0.01], "Zr from the precursor alone": [0, 0, 0, 0, 0.0071, 0.025, 0.01], "still_changing_in_the_last_cycle": "500 to 550 °C", "at_400_°C_where_the_cycles_give_no_growth": {"left_on_each_nm2": {"Si*": 8.8, "N*": 8.1, "C2*": 6.5, "C*": 0.1}, "most_limiting_step": "C2H2* → C2H2(g), in the dose and purge of SiH3N(CH3)2. Its barrier on the bare face is 2.46 eV. Made ten times faster both ways, it raises the growth a few cycles later from 0.005 to 0.02, the most of 19 tried that pile up no residue. Over the last 20 of 200 more cycles the mean growth is 0.018 with that haste, and 0.0049 without."}}, "RPBE": {"outcomes": {"50 to 650 °C": "no growth of ZrSi2"}, "°C": [100, 150, 200, 250, 300, 350, 400], "Zr in a cycle": [0, 0, 0, 0, 0, 0, 0.015], "Si in a cycle": [0, 0, 0, 0, 0, 0, 0.015], "Zr from the precursor alone": [0, 0, 0, 0, 0, 0, 0.0053], "at_400_°C_where_the_cycles_give_no_growth": {"left_on_each_nm2": {"Si*": 6.6}, "most_limiting_step": "SiF2* → SiF2(g), in the dose and purge of ZrF4. Its barrier on the bare face is 1.71 eV. Made ten times faster both ways, it raises the growth a few cycles later from 0.015 to 0.043, the most of 15 tried that pile up no residue. Over the last 20 of 200 more cycles the mean growth is 0.032 with that haste, and 0.015 without."}}, "rev-vdW-DF2, if every adsorbate crowds every other": {"50 to 200 °C": "no growth of ZrSi2, with solid Si3N4 favoured", "225 to 400 °C": "no growth of ZrSi2", "425 to 475 °C": "no growth of ZrSi2, with solid Si3N4 favoured", "500 to 575 °C": "self-limited growth, with solid Si3N4 favoured", "600 to 650 °C": "self-limited growth, with solid ZrN favoured; a dose converts or removes nearly all of the main solid within reach, so the amounts may depend on that assumed depth"}, "rev-vdW-DF2, if a metal atom can join or leave the film with one halogen, as at a kink": {"50 to 175 °C": "no growth of ZrSi2, with solid Si3N4 favoured", "200 to 375 °C": "no growth of ZrSi2, with solid C favoured", "400 to 425 °C": "self-limited growth, with solid C favoured", "450 to 475 °C": "no growth of ZrSi2, with solid C favoured", "500 to 525 °C": "self-limited growth, with solid C favoured", "550 to 650 °C": "self-limited growth, with solid C favoured; a dose converts or removes nearly all of the main solid within reach, so the amounts may depend on that assumed depth"}}, "one_simulated_cycle": {"about": "Cycle 100 of rev-vdW-DF2's simulation at 500 °C, on each nm². Only the largest amounts are given.", "doses": [{"dose": "ZrF4", "gases_given_off_less_taken_up": {"SiF2(g)": 0.34, "ZrF4(g)": -0.18, "ZrF3(g)": 0.013}, "left_after_its_purge": {"N*": 9.1, "Si*": 7.7, "C2*": 6.5, "C*": 0.12}, "change_in_solids": {"ZrSi2(s)": 0.16}}, {"dose": "SiH3N(CH3)2", "gases_given_off_less_taken_up": {"H2(g)": 1.4, "SiH3N(CH3)2(g)": -0.65, "CH3NCH2(g)": 0.6, "C2H2(g)": 0.034, "HCN(g)": 0.026}, "left_after_its_purge": {"N*": 9.1, "Si*": 8.3, "C2*": 6.5, "C*": 0.11}, "change_in_solids": {}}], "atoms_still_piling_up_in_each_cycle": {"N": 0.018}}, "simulated_window_up_to_400_°C": {"rev-vdW-DF2": "none", "r²SCAN+rVV10": "none", "optB88-vdW": "none", "RPBE": "none", "agreement": "No functional has one.", "rev-vdW-DF2, if every adsorbate crowds every other": "none", "rev-vdW-DF2, if a metal atom can join or leave the film with one halogen, as at a kink": "none"}}